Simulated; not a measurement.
{"formula": "V4GeC2", "space_group": "R-3m", "property": "optical response and colour of a metal", "method": {"name": "r²SCAN", "program": "dft", "known_error": "In our tests on 21 metals, its reflectance near 633 nm missed the measured one by 4 percentage points in the median, but by 19 to 28 in copper, TiN and AuAl₂, and in an earlier test by 38 in VN."}, "notes": ["The spectrum is that of independent particles, without local fields or spin–orbit coupling. The free electrons' damping isn't calculated, but taken as 0.1 eV. The transitions between bands are smeared by 0.1 eV, and their lifetimes, which would smooth peaks and dips, are left out.", "A reflectance is a flat surface's at normal incidence, and the colour is that of its mirror reflection in daylight. They and ε are means over polarisations. The film is free-standing and has that mean ε, and the sunlight is AM1.5G. The sphere is far smaller than the wavelength, and a value for a range is a mean over photon energy.", "These are the figures of the magnetic order that is given, and can change much with that order. The plasma energy and colour can be far off if the moments are false.", "The lowest plasmon is taken as the first energy at which ε₁ rises through zero with an ε₂ under 2, or under 5 if that zero is sharp. The strongest peak of energy loss can lie far higher. Over 8 eV ε₁ often grazes zero, so the plasmon can be many eV wide, and another zero could have counted. Its energy hasn't been tested against measurement.", "The remaining notes are on the crystal's structure and ground state.", "r²SCAN can give a metal moments that are too large, or that the real one lacks, and can choose the wrong order."], "caution": "The crystal's structure or ground state is in some doubt; see the notes after the results.", "structure": {"cell": {"a": 2.917, "c": 32.653}, "sites": [["V", "6c", 0, 0, 0.1325], ["V", "6c", 0, 0, 0.2691], ["Ge", "3a", 0, 0, 0], ["C", "6c", 0, 0, 0.4317]], "relaxed_in": "r²SCAN", "starting_structure": "a calculated one from the Alexandria database"}, "values": {"unscreened_plasma_energy_of_free_electrons_eV": 3.43, "least_unscreened_plasma_energy_over_polarisations_eV": 3.03, "polarisation_of_plasmon_and_onset": "across c", "lowest_plasmon_eV": 19.69, "interband_onset_eV": null, "reflectance_percent": {"450 nm": 50, "550 nm": 56, "633 nm": 61, "650 nm": 61}, "permittivity_at_633_nm": {"ε1": -1.1, "ε2": 31}, "interband_ε2": {"0.5 eV": 64, "0.75 eV": 41, "1 eV": 37, "1.25 eV": 34, "1.5 eV": 34, "2 eV": 29, "3 eV": 16, "5 eV": 12}, "plasmonic_quality_−ε1/ε2_at_633_nm": 0.04, "colour_CIELAB": {"L*": 80, "a*": 2, "b*": 6, "C*": 7}, "sunlight_absorbed_by_an_opaque_piece_percent": 42, "daylight_through_a_10_nm_film_percent": 19, "width_of_hyperbolic_range_eV": 0.0, "absorption_of_a_small_sphere_in_water_um2_per_um3": {"400 to 700 nm": 12, "700 to 1350 nm": 3.7}, "mean_interband_ε2_from_800_to_2500_nm": 39}, "ground_state": {"method": "r²SCAN", "program": "dft", "energy_above_hull_meV_per_atom": 96, "magnetic_order": "ferromagnetic", "kind_of_order_is_decided_in_this_method": false}, "notes_on_the_results": {"notes": ["The free electrons' plasma energy is 3.43 eV (3.6 across c and 3.0 along c). The plasmon is given for light polarised across c, where the crystal conducts best. That polarisation's ε₁ first rises through zero at 0.70 eV, but with an ε₂ of 46 that is too damped to count as a plasmon. The lowest zero that is sharp, or has little loss, is the plasmon at 19.69 eV.", "For light polarised across c, the ε₂ of the transitions between bands is already over 1 at 0.3 eV, the lowest energy that is looked at, so no onset is given. A clear window, in which it stays under 1 just above the plasmon, is looked for only where the plasmon lies under 5 eV.", "The absorption of a small sphere of it in water has no strong, clear peak between 0.5 and 5 eV, but rises to 43 μm² per μm³ by 5 eV. The sphere's plasmon needs ε₁ near −3.5 and a small ε₂.", "From 4.82 eV to 5.45 eV, ε₁ is negative for one polarisation and positive for another, and that is the widest of several such stretches. But to count as hyperbolic it has to be larger in size than ε₂ in both, and no such range is 0.05 eV wide. Within that stretch it comes nearest at 5.24 eV, where ε is −3.4 + 10i across c and 1.6 + 12i along c.", "The remaining notes are on the crystal's structure and ground state.", "The magnetic order is undecided, since the lowest states are too close to rank with confidence."]}, "run_times": {"this_property": ["r²SCAN single point with independent-particle optics (7 atoms, 1,568 k-points, 86 bands, k·p interpolation between the k-points, spin-polarised): 24 s on 16 vCPUs (AMD EPYC)."]}}